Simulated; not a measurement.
{"formula": "SnMoO4", "space_group": "I4_1md", "property": "Mössbauer parameters", "of": {"nucleus": "119Sn"}, "method": {"name": "r²SCAN", "program": "dft", "known_error": "In our tests its isomer shifts missed 27 measured ones by 0.12 mm/s on average, and its splittings were typically a quarter off, and too large for tin(II)."}, "notes": ["The parameters are for atoms at rest. Velocities are for the γ ray of 23.87 keV. The splitting has the sign of eQVzz, for the excited level's tabulated quadrupole moment Q of −132 mb (Stone, IAEA, INDC(NDS)-0833, 2021).", "The hyperfine field rests on the calculated magnetic order, leaves out its orbital and dipolar parts, and isn't given as a value. At Sb in Pd₂MnSb it was 15% too large (Phys. Rev. C 13, OSTI 7362589).", "The isomer shift is against CaSnO₃ or SnO₂, from the density at the nucleus by a straight line that is fitted to the measured shifts of 27 sites. How well it ranks similar crystals hasn't been tested.", "Spin–orbit coupling is left out, which can move the gradients at and beside Sn. In our tests it moved some heavy elements' by next to nothing, and Bi's in Bi₂Se₃ by over half.", "The gradients are those of the magnetic state, whose order, uneven filling of the orbitals or slight distortion can give a site a gradient or an asymmetry that the structure's symmetry forbids.", "The remaining notes are on the crystal's structure and ground state.", "Without a U, r²SCAN can turn an insulating oxide or halide with moments into a metal.", "r²SCAN can give a metal moments that are too large, or that the real one lacks, and can choose the wrong order."], "values": {"sites": {"Sn": {"isomer_shift_mm_per_s": 0.2, "quadrupole_splitting_mm_per_s": -0.63, "Vzz_1e21_V_per_m2": 7.54, "asymmetry": 0.19, "Vzz_axis": "at right angles to c", "contact_hyperfine_field_T": null}}}, "structure": {"cell": {"a": 6.639, "c": 6.411}, "sites": [["Sn", "4a", 0, 0, 0], ["Mo", "4a", 0, 0, 0.5002], ["O", "8b", 0, 0.1931, 0.2509], ["O", "8b", 0, 0.1977, 0.7454]], "relaxed_in": "r²SCAN", "starting_structure": "a calculated one, made by putting other elements into a structure from the Materials Project or the Crystallography Open Database and relaxing it with the learned potential PET-OMat"}, "ground_state": {"method": "r²SCAN", "program": "dft", "energy_above_hull_meV_per_atom": 72, "magnetic_order": "ferromagnetic"}, "notes_on_the_results": {"notes": ["At Sn the calculation gives a contact hyperfine field of +77.8 T, counted as positive along the crystal's net spin moment.", "By Löwdin's projections, Sn's valence shell holds 0.84 s and 1.44 p electrons, of which the p orbital along the axis of Vzz holds 0.46 electrons, and the two across it 0.49 each on average. These counts move charge from anions to cations, so they compare only between sites with like neighbours, and to about 0.03 electron. In our tests an imbalance of under 0.2 electron followed the gradient poorly. In a few test crystals an s electron was worth about +3.6 mm/s of shift, and a p electron −0.4."]}, "run_times": {"this_property": ["r²SCAN single point with electric field gradients, 2 runs (12 atoms, spin-polarised): 22 s (9×9×9 k-mesh) and 29 s (11×11×11 k-mesh) on 16 vCPUs (AMD EPYC).", "r²SCAN single point (12 atoms, 768 k-points, spin-polarised): 26 s on 16 vCPUs (AMD EPYC).", "Together these used 21 vCPU-minutes."]}}